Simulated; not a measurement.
{"material": "FeSn with Co on 1 of 12 Fe sites", "family": "alloyed compounds of solder joints and wire bonds", "design": {"compound": "FeSn", "pad_additive": "Co", "pad_percent": 10, "solder_additive": "none", "solder_percent": 10}, "formula": "Fe11CoSn12", "started_from": "a measured structure of the plain compound (Physica B and C (Netherland) 138, 55, 1986; Crystallography Open Database 1523159)", "space_group_of_that_start": "P6/mmm", "method": "r²SCAN, at 0 K, with the cell and atoms relaxed and without spin–orbit coupling", "check_against_measurements": {"summary": "For plain compounds the change of volume passed its check against diffraction, where differences between two missed by 1.6 percentage points (root mean square, 106 crystals), or 2.1 for those of Fe and Co (19). So did an additive's effect on it in alloys without Fe or Co, missing by 0.8 in 10 series. The heat was compared with calorimetry on 52 crystals, and on 11 additions, whose effects it missed by 3.7 kJ for each mole of atoms, against a bar of 2.5, and the energy above rivals is unchecked.", "properties": {"change of volume": {"bar": "missed, with an error in an additive's effect of 1.01 percentage points in alloys with Fe or Co, the only ones that missed, against a bar of 1 and 1.7 for predicting no change", "least_change_taken_as_resolved": "2.2 percentage points"}, "heat of reaction": {"bar": "missed, with an error in a change of 11 kJ for each mole of atoms, against a bar of 8 and 27 for predicting no change", "least_change_taken_as_resolved": "11.1 kJ/mol of atoms"}}}, "warnings": "The compound is in the lowest of the ordered structures that were tried, which isn't always the one that is known, and it may form only when hot or under pressure. Most measured compounds of Cu, Ni, Fe and Co give out more heat than is calculated, so a positive heat needn't mean that one doesn't form. The rivals are the elements and a list of binary compounds, calculated in the same way, with no solid solutions or ternary compounds. Phonons aren't tested.", "volume_change_on_forming_from_the_solid_elements_percent": -6.48, "heat_of_formation_kJ_per_mole_of_atoms": 0.69, "energy_above_its_rivals_kJ_per_mole_of_atoms": 2.57, "rivals_lowest_mixture_by_shares_of_the_atoms": {"Fe": 0.417, "Sn": 0.5, "CoFe": 0.083}, "largest_move_of_an_atom_on_relaxing_angstrom": 0.02, "largest_strain_of_the_cells_shape_percent": 0.3, "passes_the_test_of_stability": true, "test_of_stability": "On relaxing, no atom moves by over 0.6 Å and the cell's shape strains by at most 12%. The crystal also lies at most 5 kJ for each mole of atoms above its rivals, or, if the compound without additives already lies above its own rivals, at most 5 kJ more than that.", "volume_cubic_angstrom_per_atom": 18.345, "density_g_per_cm3": 7.912, "structure_before_relaxing": {"cell_angstrom": [[5.0794, -4.4764, 0.0], [5.0794, 4.4764, 0.0], [-4.8986, 0.0, 8.8996]], "symbols": ["Fe", "Fe", "Co", "Sn", "Sn", "Sn", "Fe", "Fe", "Fe", "Sn", "Sn", "Sn", "Fe", "Fe", "Fe", "Sn", "Sn", "Sn", "Fe", "Fe", "Fe", "Sn", "Sn", "Sn"], "fractional_positions": [[0.625, 0.125, 0.875], [0.375, 0.875, 0.625], [0.0, 0.0, 0.5], [0.25, 0.25, 0.75], [0.29167, 0.95833, 0.375], [0.70833, 0.04167, 0.625], [0.875, 0.375, 0.625], [0.625, 0.125, 0.375], [0.25, 0.25, 0.25], [0.5, 0.5, 0.5], [0.54167, 0.20833, 0.125], [0.95833, 0.29167, 0.375], [0.375, 0.875, 0.125], [0.125, 0.625, 0.875], [0.75, 0.75, 0.75], [0.0, 0.0, 0.0], [0.04167, 0.70833, 0.625], [0.45833, 0.79167, 0.875], [0.125, 0.625, 0.375], [0.875, 0.375, 0.125], [0.5, 0.5, 0.0], [0.75, 0.75, 0.25], [0.79167, 0.45833, 0.875], [0.20833, 0.54167, 0.125]]}, "structure_after_relaxing": {"cell_angstrom": [[5.2317, -4.6057, -0.0116], [5.2317, 4.6057, -0.0116], [-5.0658, -0.0, 9.1476]], "symbols": ["Fe", "Fe", "Co", "Sn", "Sn", "Sn", "Fe", "Fe", "Fe", "Sn", "Sn", "Sn", "Fe", "Fe", "Fe", "Sn", "Sn", "Sn", "Fe", "Fe", "Fe", "Sn", "Sn", "Sn"], "fractional_positions": [[0.62347, 0.12446, 0.87391], [0.37613, 0.87412, 0.6251], [0.0, 0.0, 0.5], [0.24824, 0.24824, 0.74873], [0.29169, 0.95827, 0.37524], [0.70831, 0.04173, 0.62476], [0.87412, 0.37613, 0.6251], [0.62387, 0.12588, 0.37491], [0.24908, 0.24908, 0.25102], [0.5, 0.5, 0.5], [0.54144, 0.20883, 0.1251], [0.95827, 0.29169, 0.37524], [0.37653, 0.87554, 0.12609], [0.12446, 0.62347, 0.87391], [0.75092, 0.75092, 0.74898], [0.0, 0.0, 0.0], [0.04173, 0.70831, 0.62476], [0.45856, 0.79117, 0.8749], [0.12588, 0.62387, 0.37491], [0.87554, 0.37653, 0.12609], [0.5, 0.5, 0.0], [0.75176, 0.75176, 0.25127], [0.79117, 0.45856, 0.8749], [0.20883, 0.54144, 0.1251]]}, "additives_sites": "One ordered arrangement, the lowest that the learned potential PET-MAD found on relaxing candidates. It also gave the starting volume.", "moments_from_a_parallel_start_bohr_magnetons": [2.64, 2.64, 1.64, -0.07, -0.04, -0.04, 2.64, 2.64, 2.64, -0.08, -0.05, -0.04, 2.64, 2.64, 2.64, -0.08, -0.04, -0.05, 2.64, 2.64, 2.63, -0.07, -0.05, -0.05], "unused_percentage": "Where the design's additive is \"none\", nothing is added, and the percentage beside it has no effect.", "run_times": ["search of arrangements with the learned potential PET-MAD (24 atoms): 21 s on 16 vCPUs (AMD EPYC).", "r²SCAN relaxation of the cell, 2 runs (24 atoms): 544 to 659 s each on 16 vCPUs (AMD EPYC).", "r²SCAN relaxation of the cell, 2 runs (24 atoms): 450 to 489 s each on 60 vCPUs (Intel Xeon)."]}